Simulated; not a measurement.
{"formula": "Pd4Au3Sn2", "space_group": "C2/m", "property": "relaxed structure and formation energy", "method": {"name": "r²SCAN", "program": "dft", "known_error": "On alloys and other crystals with few anions or none in our tests, it missed measured formation enthalpies by 0.05 eV per atom and volumes by 1.5% on average. Its competing phases and elements may have used any of our builds. Put on one zero, their energies agreed within 0.13 meV per atom in nine of ten, but about one magnetic run in fifty ended in another state."}, "notes": ["A learned potential took the relaxation's first steps, and DFT finished it. No distortion of lower symmetry was looked for, except any that an order of spins or orbitals brings, so the crystal may be unstable against one.", "The values with spin–orbit coupling rest on a further run, with no atom moved. All the others leave it out.", "The hull is built from a list of measured and predicted phases of these elements, in the same method. Most of those were relaxed by a learned potential and then loosely by DFT, which in a few left the potential's cell as it was.", "In our tests the cohesive energies of 22 transition metals missed by 0.4 eV per atom on average, and a compound carries its elements' errors in proportion.", "The states at the Fermi level are averaged over about 0.1 eV.", "A label such as Pd1 counts that element's sites, in the structure's order.", "The formation energy is relative to fcc Pd (ferromagnetic in r²SCAN, unlike the real metal; the moments lower that metal by about 10 meV per Pd atom), fcc Au and grey Sn.", "Our list of phases has no other structure of this formula, so none was compared.", "r²SCAN puts grey tin, the reference for Sn, about 0.1 eV per atom too far below white tin, the metal (against the real difference in Mehl et al., arXiv:2010.07168). So a metal's formation energy can be about 0.1 eV too high for each Sn atom, as our fit to measured intermetallics also finds, with a wide scatter. That changes its energy above the hull only where elemental Sn is a competing phase."], "structure": {"cell": {"a": 8.665, "b": 4.155, "c": 8.687, "beta": 102.44}, "sites": [["Pd", "4i", 0.0019, 0, 0.3217], ["Pd", "4i", 0.3301, 0, 0.1119], ["Au", "2a", 0, 0, 0], ["Au", "4i", 0.3392, 0, 0.4494], ["Sn", "4i", 0.3292, 0, 0.7802]], "relaxed_in": "r²SCAN", "before_relaxation": {"source": "a calculated one from the Alexandria database", "space_group": "C2/m", "cell": {"a": 8.734, "b": 4.197, "c": 8.774, "beta": 102.13}, "sites": [["Pd", "4i", 0.0008, 0, 0.3222], ["Pd", "4i", 0.3295, 0, 0.1116], ["Au", "2a", 0, 0, 0], ["Au", "4i", 0.339, 0, 0.4495], ["Sn", "4i", 0.3307, 0, 0.7805]]}}, "values": {"formation_energy_eV_per_atom": -0.317, "energy_above_hull_meV_per_atom": 35, "cohesive_energy_eV_per_atom": 4.0, "band_gap_eV": 0.0, "states_at_fermi_level_per_eV_per_atom": 0.29, "unenhanced_sommerfeld_coefficient_mJ_per_K2_per_mol_of_atoms": 0.69, "density_g_per_cm3": 13.64, "volume_Å3_per_atom": 16.97, "magnetic_order": "none", "formation_energy_with_spin_orbit_eV_per_atom": -0.315, "band_gap_with_spin_orbit_eV": 0.0, "states_at_fermi_level_with_spin_orbit_per_eV_per_atom": 0.3, "dimensions_of_bonding": 3, "is_polar": false, "nearest_neighbours_Å": {"Au–Au": 2.74, "Pd–Sn": 2.77, "Pd–Au": 2.79}, "neighbours": {"Pd1": "6 Au at 2.79 to 3.00 Å, 3 Sn (2 at 2.79 and 1 at 2.81 Å) and 3 Pd (2 at 2.95 and 1 at 3.10 Å) [cuboctahedron]", "Pd2": "4 Sn (2 at 2.77, 1 at 2.88 and 1 at 2.90 Å), 4 Au (1 at 2.82, 2 at 2.84 and 1 at 2.92 Å) and 4 Pd (2 at 2.95 and 2 at 2.98 Å) [cuboctahedron]", "Au1": "8 Pd (2 at 2.79, 2 at 2.82 and 4 at 2.84 Å) and 4 Sn at 2.99 Å [cuboctahedron]", "Au2": "3 Au (1 at 2.74 and 2 at 2.84 Å), 6 Pd at 2.86 to 3.00 Å and 3 Sn (1 at 2.89 and 2 at 3.03 Å) [cuboctahedron]", "Sn": "7 Pd at 2.77 to 2.90 Å and 5 Au (1 at 2.89, 2 at 2.99 and 2 at 3.03 Å) [cuboctahedron]"}, "lowest_mixture_of_other_formulas": [{"formula": "Pd2Sn", "space_group": "Pnma", "share_of_atoms": 0.667, "formation_energy_eV_per_atom": -0.528, "structure_is_from": "the Materials Project"}, {"formula": "Au", "share_of_atoms": 0.333}], "energy_above_that_mixture_meV_per_atom": 35}, "notes_on_the_results": {"notes": ["The relaxed crystal is itself among the listed phases, one from Alexandria.", "No lower state came from starting with parallel spins."]}, "run_times": {"relaxation_and_ground_state": ["The learned potential PET-MAD, first guess at the structure, which DFT may not use (9 atoms): 11 s on 4 vCPUs (Intel Xeon).", "r²SCAN single point, 2 runs (9 atoms): 13 s (72 k-points, spin-polarised) and 14 s (240 k-points, light settings) on 4 vCPUs (AMD EPYC).", "r²SCAN single point, 3 runs (9 atoms): from 8 s (576 k-points) to 10 s (240 k-points, spin-polarised, light settings) on 16 vCPUs (AMD EPYC), summing to 27 s.", "r²SCAN relaxation, 2 runs (9 atoms): 13 s (288 k-points, 5 steps) and 18 s (576 k-points, 4 steps) on 16 vCPUs (AMD EPYC).", "r²SCAN single point with band energies (9 atoms, 300 k-points, bands at 368 k-points): 18 s on 16 vCPUs (AMD EPYC).", "r²SCAN single point with density of states (9 atoms, 144 k-points, 1,152-point k-mesh for the density of states): 11 s on 16 vCPUs (AMD EPYC).", "r²SCAN+SOC single point with density of states (9 atoms, 144 k-points, 1,152-point k-mesh for the density of states): 52 s on 16 vCPUs (AMD EPYC).", "Together these used 40 vCPU-minutes."]}}